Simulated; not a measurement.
{"formula": "Sr2Pd3Au4", "space_group": "Fmmm", "property": "Mössbauer parameters", "of": {"nucleus": "197Au"}, "method": {"name": "r²SCAN", "program": "dft", "known_error": "Those of linear gold(I) were 11 to 38% too small, and those of square-planar gold(III) up to 1.9 mm/s off, most of all where the measured one is near zero."}, "notes": ["Spin–orbit coupling is left out, which can move the gradients at and beside Au. In our tests it moved some heavy elements' by next to nothing, and Bi's in Bi₂Se₃ by over half.", "The line was fitted to shifts from −1.47 to +2.45 mm/s, so one outside that range may be further off."], "values": {"sites": {"Au": {"isomer_shift_mm_per_s": null, "quadrupole_splitting_mm_per_s": -2.11, "Vzz_1e21_V_per_m2": -19.9, "asymmetry": 0.03, "Vzz_axis": "at 15° to its shortest bond (to Au)"}}}, "structure": {"cell": {"a": 5.527, "b": 9.529, "c": 13.846}, "sites": [["Sr", "8i", 0, 0, 0.3688], ["Pd", "4a", 0, 0, 0], ["Pd", "8e", 0.25, 0.25, 0], ["Au", "16m", 0, 0.1682, 0.1668]], "relaxed_in": "r²SCAN", "starting_structure": "a calculated one from the Alexandria database"}, "ground_state": {"method": "r²SCAN", "program": "dft", "energy_above_hull_meV_per_atom": 15, "magnetic_order": "none"}, "notes_on_the_results": {"notes": ["The parameters are for atoms at rest. Velocities are for the γ ray of 77.3 keV. The splitting has the sign of eQVzz, for the ground level's tabulated quadrupole moment Q of +547 mb (Stone, IAEA, INDC(NDS)-0833, 2021).", "At Au the isomer shift comes out as +3.37 mm/s.", "By Löwdin's projections in the DFT code, Au's d orbitals hold 9.72 electrons, and dxy + dx²−y² − (dxz + dyz)/2 − dz² is +0.04, with z along the axis of Vzz. These counts move charge from anions to cations, so they compare only between sites with like neighbours, and to about 0.03 electron. A positive imbalance makes Vzz more positive, but uneven p orbitals, which aren't counted, often outweigh it.", "The isomer shift is against a source in Pt, from the density at the nucleus by a straight line that is fitted to the measured shifts of 12 sites. It misses those by nearly a fifth of their range, so the shift isn't given as a value."]}, "run_times": {"this_property": ["r²SCAN single point with electric field gradients (9 atoms, 2,160 k-points): 2.2 min on 4 vCPUs (Intel Xeon).", "r²SCAN single point with electric field gradients on a coarser k-mesh as a check (9 atoms, 1,080 k-points): 49 s on 4 vCPUs (Intel Xeon).", "r²SCAN single point (9 atoms, 504 k-points): 39 s on 4 vCPUs (AMD EPYC).", "Together these used 15 vCPU-minutes."]}}